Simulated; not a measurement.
{"formula": "Hf2Zr4Ga3C3", "space_group": "C2/c", "property": "orbital make-up of the electronic states", "method": {"name": "r²SCAN, with Löwdin's projections of the states", "program": "our DFT code", "known_error": "In our tests on 61 crystals, our DFT code and VASP agreed within 0.05 eV on a centre and 1 point on a share nine times in ten, but another choice of orbitals often changes a share by 10 to 60% of itself, and typically moves a centre by 0.1 eV, or by 0.3 for an early metal's d and 0.7 for a metal's p."}, "notes": ["Our DFT code projects the states on free atoms' orbitals, made orthogonal by Löwdin's method, and our own script averages over energy, so counts and shares are approximate.", "A shell's centre is the mean energy of the middle 80% of its filled states, over all its element's atoms, and its marks are the means around their 10% and 90% points. Its count includes its share of the bonds, so a formally empty shell has one too.", "Energies are from the Fermi level, and states are counted down to −17 eV. A shell may have gaps between its marks, so its centre is a mean and needn't be a level. Weight in a distant band can pull a mark far out, and the centre too.", "Densities of states are of both spins, and are converged to about 5%, except beside narrow peaks and in dips. Those at the Fermi level are averaged over about 0.1 eV, so beside a steep edge they take in its tail.", "The rest of the states lies in shells that aren't named, such as most elements' outer s, or in no orbital, as between the atoms. Most metals' empty p shells aren't projected on, so their neighbours' counts and shares take in part of that weight.", "These states are calculated without spin–orbit coupling, which would split Hf 5d."], "structure": {"cell": {"a": 9.938, "b": 5.743, "c": 14.455, "beta": 103.24}, "sites": [["Hf", "8f", 0.0553, 0.084, 0.9137], ["Zr", "8f", 0.1136, 0.4179, 0.0909], ["Zr", "8f", 0.2191, 0.416, 0.4091], ["Ga", "4e", 0, 0.6032, 0.25], ["Ga", "8f", 0.1569, 0.0739, 0.2499], ["C", "4c", 0.25, 0.25, 0], ["C", "8f", 0.0827, 0.248, 0.5]], "relaxed_in": "r²SCAN", "starting_structure": "a calculated one from the Open Quantum Materials Database"}, "values": {"filled_shells": {"Hf 5d": {"electrons_per_atom": 2.9, "centre_eV": null, "lower_mark_eV": null, "upper_mark_eV": -0.6}, "Zr 4d": {"electrons_per_atom": 2.9, "centre_eV": -2.43, "lower_mark_eV": null, "upper_mark_eV": -0.5}, "Ga 4s": {"electrons_per_atom": 1.2, "centre_eV": -5.74, "lower_mark_eV": -7.8, "upper_mark_eV": -2.8}, "Ga 4p": {"electrons_per_atom": 2.2, "centre_eV": -1.92, "lower_mark_eV": null, "upper_mark_eV": -0.6}, "C 2p": {"electrons_per_atom": 3.3, "centre_eV": -3.2, "lower_mark_eV": -4.5, "upper_mark_eV": -2.1}}, "states_at_the_fermi_level_per_eV_per_atom": 0.3, "mean_states_per_eV_per_atom_in_ranges_from_the_fermi_level": {"−1.5 to 0 eV": 0.66, "−0.3 to 0 eV": 0.39, "0 to 0.3 eV": 0.27, "0 to 1.5 eV": 0.32}, "shares_at_the_fermi_level_percent": {"Zr 4d": 54, "Hf 5d": 23, "Ga 4p": 14, "C 2p": 3, "Ga 4s": 2, "the rest": 4}, "states_at_the_fermi_level_per_eV_per_atom_of_its_element": {"Hf 5d": 0.4, "Zr 4d": 0.48, "Ga 4s": 0.024, "Ga 4p": 0.17, "C 2p": 0.041}}, "ground_state": {"method": "r²SCAN", "program": "our DFT code", "energy_above_hull_meV_per_atom": 55, "magnetic_order": "none"}, "notes_on_the_results": {"notes": ["Part of Hf 5d lies far down, among the s bands, which pull its lower mark down to −7.9 eV, and can pull its centre too, which comes out at −2.66 eV, so neither is given as a value.", "Part of Zr 4d lies far down, among the s bands, which pull its lower mark down to −7.1 eV, so that isn't given as a value.", "Part of Ga 4p lies far down, among the s bands, which pull its lower mark down to −6.1 eV, so that isn't given as a value.", "Within 1.5 eV of the Fermi level the density of states, per eV and atom and averaged over about 0.1 eV, is highest (1.05) at −1.20 eV. It stays above half of that from −1.58 to −0.68 eV, which reaches beyond those 1.5 eV. Within 1.5 eV of the Fermi level it is lowest (0.26) at +0.10 eV."]}, "run_times": {"this_property": ["Our DFT code, r²SCAN single point with density of states (24 atoms, 147 k-points, 845-point k-mesh for the density of states): 3.0 min on 16 vCPUs (Intel Xeon)."]}}